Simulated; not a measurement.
{"series": "Ions by the loss of Cl from CrOₙCl, in the gas", "what_changes": "the number of O ligands, n", "about": "These values are gathered from the members' own records, and the series may have further members that aren't given here. A pair of members is compared in the methods that have both. The methods disagree on it if two put it in opposite orders, each by more than any stated margin, and it's otherwise too close to tell if one is within that margin. Signs are counted likewise. A percentage is null where the mean size is within the margin. Agreement between methods doesn't show that they're right.", "quantities": [{"quantity": "the threshold at 0 K of dissociative attachment, with the electron on what is lost, in eV", "methods_and_checks": ["A threshold is the least energy that an electron has to bring for the parts at rest, with no barrier or resonance calculated, and a negative one means that the step gives out energy. Single points in PySCF, in a triple-zeta basis with diffuse functions (quadruple zeta for CCSD(T)), on ωB97X-D3(BJ) structures, with a shared spin–orbit shift and, unless the value is vertical, zero-point energy. A member may never have been made. Each ion has the lowest form that any start reached. Other isomers weren't searched for, and may lie lower. Thresholds of attachment aren't checked against measurements."], "members": [{"member": "e⁻ + CrCl → Cr + Cl⁻", "ωB97M-V": 0.33, "PBE0-D3(BJ)": 0.24, "r²SCAN-D4": 0.27, "B2GP-PLYP-D3(BJ)": 0.33, "CCSD(T)": 0.36}, {"member": "e⁻ + CrOCl → CrO + Cl⁻", "note": "In the reference determinant of B2GP-PLYP-D3(BJ), CrOCl is a mixture of spins (⟨S²⟩ is 4.22, against 3.75 for a pure quartet), which makes B2GP-PLYP-D3(BJ) less sure. In the reference determinant of B2GP-PLYP-D3(BJ), CrO is a mixture of spins (⟨S²⟩ is 6.56, against 6.00 for a pure quintet), which makes B2GP-PLYP-D3(BJ) less sure.", "ωB97M-V": 0.76, "PBE0-D3(BJ)": 0.73, "r²SCAN-D4": 0.83, "B2GP-PLYP-D3(BJ)": 0.93, "CCSD(T)": 0.98}, {"member": "e⁻ + CrO2Cl → CrO2 + Cl⁻", "note": "The double hybrid lies 1.32 eV outside the other functionals' range for this value. Either side may be wrong, as where one determinant describes a species badly. In the reference determinant of CCSD(T), CrO2Cl is a mixture of spins (⟨S²⟩ is 1.23, against 0.75 for a pure doublet), which makes CCSD(T) and B2GP-PLYP-D3(BJ) less sure. Its own record has more doubts.", "ωB97M-V": -0.12, "PBE0-D3(BJ)": 0.01, "r²SCAN-D4": 0.51, "B2GP-PLYP-D3(BJ)": -1.43, "CCSD(T)": 0.17}], "agreement": {"margin": 0.05, "all methods": {"on_each_member's_sign": {"agree": 2, "disagree": 1}, "on_each_pair's_order": {"agree": 2, "disagree": 1}}, "PBE0-D3(BJ) against ωB97M-V": {"on_each_member's_sign": {"agree": 2, "disagree": 0, "too_close_to_tell": 1}, "on_each_pair's_order": {"agree": 3, "disagree": 0}, "mean_difference": 0.00333, "mean_absolute_difference_as_percent_of_the_mean_size": 20.7, "mean_absolute_difference_in_changes_between_members_as_percent_of_their_mean_size": 25.0}, "r²SCAN-D4 against ωB97M-V": {"on_each_member's_sign": {"agree": 2, "disagree": 1}, "on_each_pair's_order": {"agree": 2, "disagree": 1}, "mean_difference": 0.213, "mean_absolute_difference_as_percent_of_the_mean_size": 62.8, "mean_absolute_difference_in_changes_between_members_as_percent_of_their_mean_size": 78.4}, "B2GP-PLYP-D3(BJ) against ωB97M-V": {"on_each_member's_sign": {"agree": 3, "disagree": 0}, "on_each_pair's_order": {"agree": 3, "disagree": 0}, "mean_difference": -0.38, "mean_absolute_difference_as_percent_of_the_mean_size": 122.3, "mean_absolute_difference_in_changes_between_members_as_percent_of_their_mean_size": 168.2}, "CCSD(T) against ωB97M-V": {"on_each_member's_sign": {"agree": 2, "disagree": 1}, "on_each_pair's_order": {"agree": 3, "disagree": 0}, "mean_difference": 0.18, "mean_absolute_difference_as_percent_of_the_mean_size": 44.6, "mean_absolute_difference_in_changes_between_members_as_percent_of_their_mean_size": 29.5}}}, {"quantity": "the threshold at 0 K of dissociative ionisation, in eV", "methods_and_checks": ["A threshold is the least energy that an electron has to bring for the parts at rest, with no barrier or resonance calculated, and a negative one means that the step gives out energy. Single points in PySCF, in a triple-zeta basis with diffuse functions (quadruple zeta for CCSD(T)), on ωB97X-D3(BJ) structures, with a shared spin–orbit shift and, unless the value is vertical, zero-point energy. A member may never have been made. Each ion has the lowest form that any start reached. Other isomers weren't searched for, and may lie lower. The check that follows covers only the members that are marked as within it. On 16 measured thresholds of dissociative ionisation (of halomethanes, three hydrides and three carbonyls), ωB97M-V is off by a mean of 0.25 eV (2.1%), which passes the limit of 3% that was set beforehand, as do its trends."], "members": [{"member": "e⁻ + CrCl → Cr⁺ + Cl + 2 e⁻", "ωB97M-V": 10.69, "PBE0-D3(BJ)": 10.83, "r²SCAN-D4": 11.21, "B2GP-PLYP-D3(BJ)": 10.61, "CCSD(T)": 10.66}, {"member": "e⁻ + CrOCl → CrO⁺ + Cl + 2 e⁻", "note": "In the reference determinant of B2GP-PLYP-D3(BJ), CrOCl is a mixture of spins (⟨S²⟩ is 4.22, against 3.75 for a pure quartet), which makes B2GP-PLYP-D3(BJ) less sure. In the reference determinant of CCSD(T), CrO⁺ is a mixture of spins (⟨S²⟩ is 4.21, against 3.75 for a pure quartet), which makes CCSD(T) and B2GP-PLYP-D3(BJ) less sure.", "ωB97M-V": 12.36, "PBE0-D3(BJ)": 12.48, "r²SCAN-D4": 12.82, "B2GP-PLYP-D3(BJ)": 12.66, "CCSD(T)": 12.61}, {"member": "e⁻ + CrO2Cl → CrO2⁺ + Cl + 2 e⁻", "note": "The double hybrid lies 2.58 eV outside the other functionals' range for this value. Either side may be wrong, as where one determinant describes a species badly. In the reference determinant of CCSD(T), CrO2Cl is a mixture of spins (⟨S²⟩ is 1.23, against 0.75 for a pure doublet), which makes CCSD(T) and B2GP-PLYP-D3(BJ) less sure.", "ωB97M-V": 13.34, "PBE0-D3(BJ)": 13.42, "r²SCAN-D4": 13.58, "B2GP-PLYP-D3(BJ)": 10.76, "CCSD(T)": 13.07}], "agreement": {"margin": 0.05, "all methods": {"on_each_member's_sign": {"agree": 3, "disagree": 0}, "on_each_pair's_order": {"agree": 2, "disagree": 1}}, "PBE0-D3(BJ) against ωB97M-V": {"on_each_member's_sign": {"agree": 3, "disagree": 0}, "on_each_pair's_order": {"agree": 3, "disagree": 0}, "mean_difference": 0.113, "mean_absolute_difference_as_percent_of_the_mean_size": 0.9, "mean_absolute_difference_in_changes_between_members_as_percent_of_their_mean_size": 2.3}, "r²SCAN-D4 against ωB97M-V": {"on_each_member's_sign": {"agree": 3, "disagree": 0}, "on_each_pair's_order": {"agree": 3, "disagree": 0}, "mean_difference": 0.407, "mean_absolute_difference_as_percent_of_the_mean_size": 3.4, "mean_absolute_difference_in_changes_between_members_as_percent_of_their_mean_size": 10.6}, "B2GP-PLYP-D3(BJ) against ωB97M-V": {"on_each_member's_sign": {"agree": 3, "disagree": 0}, "on_each_pair's_order": {"agree": 2, "disagree": 1}, "mean_difference": -0.787, "mean_absolute_difference_as_percent_of_the_mean_size": 8.1, "mean_absolute_difference_in_changes_between_members_as_percent_of_their_mean_size": 108.7}, "CCSD(T) against ωB97M-V": {"on_each_member's_sign": {"agree": 3, "disagree": 0}, "on_each_pair's_order": {"agree": 3, "disagree": 0}, "mean_difference": -0.0167, "mean_absolute_difference_as_percent_of_the_mean_size": 1.5, "mean_absolute_difference_in_changes_between_members_as_percent_of_their_mean_size": 19.6}}}, {"quantity": "the threshold at 0 K of dissociative attachment, with the electron on what remains, in eV", "methods_and_checks": ["A threshold is the least energy that an electron has to bring for the parts at rest, with no barrier or resonance calculated, and a negative one means that the step gives out energy. Single points in PySCF, in a triple-zeta basis with diffuse functions (quadruple zeta for CCSD(T)), on ωB97X-D3(BJ) structures, with a shared spin–orbit shift and, unless the value is vertical, zero-point energy. A member may never have been made. Each ion has the lowest form that any start reached. Other isomers weren't searched for, and may lie lower. Thresholds of attachment aren't checked against measurements."], "members": [{"member": "e⁻ + CrCl → Cr⁻ + Cl", "ωB97M-V": 3.36, "PBE0-D3(BJ)": 3.44, "r²SCAN-D4": 3.52, "B2GP-PLYP-D3(BJ)": 3.37, "CCSD(T)": 3.25}, {"member": "e⁻ + CrOCl → CrO⁻ + Cl", "note": "The methods disagree on the spin of CrO⁻: the quartet is lower in ωB97M-V, by up to 0.02 eV. The relaxed CrO⁻ is taken as the sextet in every method. In the reference determinant of B2GP-PLYP-D3(BJ), CrOCl is a mixture of spins (⟨S²⟩ is 4.22, against 3.75 for a pure quartet), which makes B2GP-PLYP-D3(BJ) less sure.", "ωB97M-V": 3.18, "PBE0-D3(BJ)": 3.1, "r²SCAN-D4": 3.15, "B2GP-PLYP-D3(BJ)": 2.96, "CCSD(T)": 3.35}, {"member": "e⁻ + CrO2Cl → CrO2⁻ + Cl", "note": "CCSD(T) is unsure, since its triples move it by 0.72 eV for this value. The double hybrid lies 1.08 eV outside the other functionals' range for this value. Either side may be wrong, as where one determinant describes a species badly. Its own record has more doubts.", "ωB97M-V": 0.97, "PBE0-D3(BJ)": 1.02, "r²SCAN-D4": 1.57, "B2GP-PLYP-D3(BJ)": -0.11, "CCSD(T)": 1.25}], "agreement": {"margin": 0.05, "all methods": {"on_each_member's_sign": {"agree": 2, "disagree": 1}, "on_each_pair's_order": {"agree": 2, "disagree": 1}}, "PBE0-D3(BJ) against ωB97M-V": {"on_each_member's_sign": {"agree": 3, "disagree": 0}, "on_each_pair's_order": {"agree": 3, "disagree": 0}, "mean_difference": 0.0167, "mean_absolute_difference_as_percent_of_the_mean_size": 2.8, "mean_absolute_difference_in_changes_between_members_as_percent_of_their_mean_size": 6.7}, "r²SCAN-D4 against ωB97M-V": {"on_each_member's_sign": {"agree": 3, "disagree": 0}, "on_each_pair's_order": {"agree": 3, "disagree": 0}, "mean_difference": 0.243, "mean_absolute_difference_as_percent_of_the_mean_size": 10.5, "mean_absolute_difference_in_changes_between_members_as_percent_of_their_mean_size": 26.4}, "B2GP-PLYP-D3(BJ) against ωB97M-V": {"on_each_member's_sign": {"agree": 2, "disagree": 1}, "on_each_pair's_order": {"agree": 3, "disagree": 0}, "mean_difference": -0.43, "mean_absolute_difference_as_percent_of_the_mean_size": 17.4, "mean_absolute_difference_in_changes_between_members_as_percent_of_their_mean_size": 45.6}, "CCSD(T) against ωB97M-V": {"on_each_member's_sign": {"agree": 3, "disagree": 0}, "on_each_pair's_order": {"agree": 2, "disagree": 1}, "mean_difference": 0.113, "mean_absolute_difference_as_percent_of_the_mean_size": 7.5, "mean_absolute_difference_in_changes_between_members_as_percent_of_their_mean_size": 16.3}}}]}